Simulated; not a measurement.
{"formula": "Cs2US2Cl4", "space_group": "C2/m", "property": "effective masses", "method": {"name": "r²SCAN+rVV10 without spin–orbit coupling or phonons, as the bare bands' conductivity masses, averaged over each edge's carriers at 300 K", "program": "The DFT code and BoltzTraP2 26.3.1"}, "notes": ["A carrier's mass is the harmonic mean over directions.", "The distance to the next band is the least at one k-point, among the states within 0.1 eV of the edge.", "A density-of-states mass gives the effective density of states at 300 K, and can lie under the conductivity mass where a band isn't parabolic.", "Values are capped at 50 mₑ. A heavier mass is only rough, and the interpolation's noise can make it far too light.", "In reality an actinide's 5f bands are much changed by spin–orbit coupling and by correlation, which are left out, so the figures for any edge that is made of them are only a rough guide.", "Coordinates of k are in the reciprocal axes of the conventional cell.", "The remaining notes are on the crystal's structure and ground state.", "Where empty 5f levels set the gap, that in r²SCAN+rVV10 can be far narrower than a hybrid functional's, and we haven't tested it against measurement.", "With spin–orbit coupling a gap in r²SCAN+rVV10 is usually too narrow, so it needn't be nearer the real one than the gap without."], "caution": "Some of these results are doubtful; see the notes after them.", "values": {"electron_mass_mₑ": "over 50", "electron_masses_by_direction_mₑ": {"along c": "over 50", "along b": "over 50", "along a": "over 50"}, "electron_density_of_states_mass_mₑ": 34, "effective_density_of_conduction_states_at_300_K_per_cm3": 4.9e+21, "conduction_bottom_at": "zone-boundary point k = (0, 0, 0.5)", "distance_to_the_next_conduction_band_eV": 0.11, "hole_mass_mₑ": 12, "hole_masses_by_direction_mₑ": {"at 3° from [101]": 6.2, "along b": 19, "at 22° from c": 25}, "hole_density_of_states_mass_mₑ": 15, "effective_density_of_valence_states_at_300_K_per_cm3": 1.4e+21, "valence_top_at": "near k = (0.72, 0, 0.06)", "distance_to_the_next_valence_band_eV": 0.0}, "structure": {"cell": {"a": 12.558, "b": 7.398, "c": 5.981, "beta": 90.61}, "sites": [["Cs", "4i", 0.3337, 0, 0.7347], ["U", "2a", 0, 0, 0], ["S", "4i", 0.153, 0, 0.2305], ["Cl", "8j", 0.0853, 0.2535, 0.7595]], "relaxed_in": "r²SCAN+rVV10", "starting_structure": "a calculated one, made by putting other elements into a structure from the Materials Project or the Crystallography Open Database and relaxing it with the learned potential PET-OMat"}, "ground_state": {"method": "r²SCAN+rVV10", "program": "dft", "energy_above_hull_meV_per_atom": 103, "magnetic_order": "none"}, "notes_on_the_results": {"notes": ["Electrons, whose edge lies at the zone-boundary point k = (0, 0, 0.5): 160 mₑ along c, 1400 along b and 7300 along a, with a harmonic mean of 430. Their density-of-states mass, with all bands and valleys, is 33.7 mₑ. At the edge's own wavevector, the next band lies 0.23 eV higher. Among the states within 0.1 eV of the edge, that vertical distance falls to about 0.11 eV.", "HSE06 puts the conduction bottom at zone-boundary point k = (0.5, 0.5, 0), so the electrons' masses may differ from these.", "HSE06 puts the valence top at Γ, so the holes' masses may differ from these.", "The gap of these bands, 1.44 eV, is well under HSE06's with spin–orbit coupling, 2.51, so their edges may be other states than the real ones, or have other shapes."], "on_the_method": {"known_error": "We have no test on bands as narrow as its electrons' and holes', whose masses depend strongly on the functional, and whose real carriers often hop as small polarons."}}, "run_times": {"this_property": ["r²SCAN+rVV10 single point with band energies, 5 runs (9 atoms, 30 k-points): from 8 s (bands at 57 k-points) to 16 s (bands at 320 k-points) on 16 vCPUs (Intel Xeon), summing to 59 s.", "r²SCAN+rVV10 single point with band energies, 2 runs (9 atoms, 30 k-points): 9 s (bands at 14 k-points) and 10 s (bands at 1 k-point) on 4 vCPUs (Intel Xeon).", "BoltzTraP2, band interpolation and Boltzmann transport (9 atoms, 8 bands, 597 irreducible k-points): 21 s on 4 vCPUs (AMD EPYC).", "Together these used 18 vCPU-minutes."]}}